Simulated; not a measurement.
{"guest": "Ru", "face": "Rh(111)", "about": "Ru in place of Rh, from the face inwards. That bears on whether it gathers at the face of a growing film of Rh, or is buried in it. The face was cut from the crystal with a = 3.81 Å. In r²SCAN+rVV10 a thinner clean slab has a lower magnetic state, which isn't used.", "method": "Plane-wave PAW DFT in VASP 6.6.1, with its usual datasets at 450 eV. rev-vdW-DF2 made the structures, from the proposals of the learned potential PET-MAD. RPBE, BEEF-vdW and r²SCAN+rVV10 are single points on those, with all lengths scaled to each one's own lattice. The face is an ideal one, in a small cell with no other defect, and energies are electronic unless they say otherwise. The slab is Rh54, 10.9 Å thick with its lowest 18 atoms held, in a cell of 0.56 nm² by 24.5 Å. Its k-mesh is 3×3 for structures and 4×4 shifted for energies, which are extrapolated from a Gaussian smearing of 0.2 eV, and have a dipole correction. The slab's runs have no spin, and each state was tested for a magnet from one start in rev-vdW-DF2. Against rev-vdW-DF2's, lengths are +1.2% in RPBE, +1.2% in BEEF-vdW, -0.3% in r²SCAN+rVV10. The guest is counted from solid Ru, and the atom that it replaces from solid Rh.", "search": "One Rh atom was replaced in each of 3 of its planes. At each site, PET-MAD relaxed 32 starts up to 1.5 Å off the site, and DFT the lowest one or two that stayed within 2.4 Å of it and left the other atoms on theirs. Any structure in which whole planes of the film had slid was set aside, even if lower, since these values are for the unfaulted film. The guest may be lower between the atoms, on top of the face, or where a neighbour has filled the site, none of which is sought here, and nor is any barrier.", "known_errors": ["Our check against measurements, mostly quoted ones, had only lone atoms in pure metals, with no halogen and only two on a lattice site. It added the interstitials' zero-point energies. For the deepest H's energy against the enthalpy of solution in the bulk, in 14 cases (H), rev-vdW-DF2 was off by a mean 0.11 eV (24% of their mean size), and by 21% in the changes between them, which met our mark. The first figure is 42% in RPBE, 52% in BEEF-vdW and 23% in r²SCAN+rVV10. For the face's state against the deepest, beside the enthalpy of segregation, in 15 cases (C, S, Si and H), rev-vdW-DF2 was off by a mean 0.29 eV (23% of their mean size), and by 56% in the changes between them, which missed our mark. The first figure is 25% in RPBE, 25% in BEEF-vdW and 30% in r²SCAN+rVV10. Those on a lattice site were off by 0.70 eV (50%) and 0.75 eV (79%), against measurements that we had marked beforehand as weak.", "In random samples, the differences between a case's states and tops moved by a mean 0.01 eV (1% of their mean size) and at most 0.10 eV, in 174 cases, with two more k-points each way in rev-vdW-DF2. Lone atoms' formation energies then moved by a mean 0.01 eV (1% of their mean size) and at most 0.14 eV, in 171 cases. The Bader charges' grid wasn't tested.", "Our DFT code, a second code with its own datasets, differed on the energies between states and tops by a mean 0.02 eV (1% of their mean size) and at most 0.14 eV, in 122 cases, and in r²SCAN+rVV10 by a mean 0.02 eV (1% of their mean size) and at most 0.15 eV, in 122 cases. It didn't repeat the formation energies.", "On lattice sites, a larger slab moved those differences in rev-vdW-DF2 by a mean 0.11 eV (13% of their mean size) and at most 0.53 eV, in 18 cases, and the formation energies by a mean 0.09 eV (5% of their mean size) and at most 0.59 eV, in 20 cases.", "Between the atoms, a larger slab moved those differences in rev-vdW-DF2 by a mean 0.08 eV (4% of their mean size) and at most 0.37 eV, in 9 cases, and the formation energies by a mean 0.05 eV (4% of their mean size) and at most 0.20 eV, in 9 cases.", "With three times the starts, on the same potential, 1 of 119 states and 1 of 15 tops were new or over 0.05 eV lower."], "sites": [{"site_under_the_outermost_atoms_Å": 0.0, "the_guest_lies": "in the site", "formation_energy_eV": {"rev-vdW-DF2": 0.29, "RPBE": 0.31, "BEEF-vdW": 0.32, "r²SCAN+rVV10": 0.3, "range": "0.03 eV, 10% of their mean size", "signs": "agree"}, "energy_over_that_at_4.3_Å_eV": {"rev-vdW-DF2": 0.27, "RPBE": 0.28, "BEEF-vdW": 0.29, "r²SCAN+rVV10": 0.27, "range": "0.02 eV, 7% of their mean size", "signs": "agree"}, "in_rev-vdW-DF2": {"move_off_the_site_Å": 0.06, "height_over_the_clean_face's_outermost_atoms_Å": -0.06, "nearest_neighbours_Å": {"Rh": [2.6, 2.6, 2.6, 2.67, 2.67, 2.67, 2.67, 2.67, 2.67]}, "bader_charge_e": 0.18, "largest_move_of_a_film_atom_Å": 0.03, "it_and_its_neighbours_Å": "Ru 0.00 0.00 -0.06; Rh -1.35 0.78 -2.14; Rh 0.00 -1.55 -2.14; Rh 1.35 0.78 -2.14; Rh -1.33 -2.31 0.01; Rh 1.34 -2.31 0.01; Rh -2.67 0.00 0.01; Rh -1.33 2.31 0.01; Rh 2.67 0.00 0.01; Rh 1.33 2.31 0.01"}}, {"site_under_the_outermost_atoms_Å": 2.2, "the_guest_lies": "in the site", "formation_energy_eV": {"rev-vdW-DF2": -0.08, "RPBE": -0.07, "BEEF-vdW": -0.06, "r²SCAN+rVV10": -0.08, "range": "0.02 eV, of values near zero", "signs": "agree"}, "energy_over_that_at_4.3_Å_eV": {"rev-vdW-DF2": -0.1, "RPBE": -0.1, "BEEF-vdW": -0.09, "r²SCAN+rVV10": -0.11, "range": "0.02 eV, of values near zero", "signs": "agree"}, "in_rev-vdW-DF2": {"move_off_the_site_Å": 0.01, "height_over_the_clean_face's_outermost_atoms_Å": -2.14, "nearest_neighbours_Å": {"Rh": [2.63, 2.63, 2.63, 2.67, 2.67, 2.67, 2.67, 2.67, 2.67, 2.68, 2.68, 2.68]}, "bader_charge_e": 0.27, "largest_move_of_a_film_atom_Å": 0.02, "it_and_its_neighbours_Å": "Ru 0.00 0.00 -2.14; Rh 0.00 1.54 -0.01; Rh 1.34 -0.77 -0.01; Rh -1.34 -0.77 -0.01; Rh 1.34 2.31 -2.16; Rh -1.34 2.31 -2.16; Rh 2.67 0.00 -2.16; Rh -2.67 0.00 -2.16; Rh 1.34 -2.31 -2.16; Rh -1.34 -2.31 -2.16; Rh -1.34 0.77 -4.33; Rh 1.34 0.77 -4.33; Rh 0.00 -1.54 -4.33"}}, {"site_under_the_outermost_atoms_Å": 4.3, "the_guest_lies": "in the site", "formation_energy_eV": {"rev-vdW-DF2": 0.02, "RPBE": 0.03, "BEEF-vdW": 0.03, "r²SCAN+rVV10": 0.03, "range": "0.01 eV, of values near zero", "signs": "too near zero to tell"}, "in_rev-vdW-DF2": {"move_off_the_site_Å": 0.01, "height_over_the_clean_face's_outermost_atoms_Å": -4.33, "nearest_neighbours_Å": {"Rh": [2.66, 2.67, 2.67, 2.67, 2.67, 2.67, 2.67, 2.67, 2.67, 2.7, 2.7, 2.7]}, "bader_charge_e": 0.22, "largest_move_of_a_film_atom_Å": 0.02, "it_and_its_neighbours_Å": "Ru 0.00 0.00 -4.33; Rh -1.34 -0.77 -2.16; Rh 1.34 -0.77 -2.16; Rh 0.00 1.55 -2.16; Rh -1.34 2.31 -4.34; Rh -2.67 0.00 -4.34; Rh -1.34 -2.31 -4.34; Rh 1.34 2.31 -4.34; Rh 1.34 -2.31 -4.34; Rh 2.67 0.00 -4.34; Rh -1.34 0.77 -6.54; Rh 1.34 0.77 -6.54; Rh 0.00 -1.55 -6.54"}}], "run_times": ["a search with the learned potential PET-MAD, 4 runs (54 atoms): 46 to 61 s each on 16 vCPUs (AMD EPYC).", "rev-vdW-DF2 single point on a slab in our DFT code, 4 runs (54 atoms): 65 to 128 s each on 16 vCPUs (Intel Xeon).", "r²SCAN+rVV10 single point on a slab in our DFT code, 4 runs (54 atoms): 236 to 255 s each on 16 vCPUs (Intel Xeon)."]}